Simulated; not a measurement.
{"series": "recombinative desorption, as the crystal changes (reaction: H* + H* → H₂(g); face: (111); cover of the other sites: H; site: two neighbouring top atoms)", "what_changes": "the crystal", "about": "These values are gathered from the members' own records, and the series may have further members that aren't given here. A pair of members is compared in the methods that have both. The methods disagree on it if two put it in opposite orders, each by more than any stated margin, and it's otherwise too close to tell if one is within that margin. Signs are counted likewise. A percentage is null where the mean size is within the margin. Agreement between methods doesn't show that they're right.", "quantities": [{"quantity": "the barrier from the lowest earlier minimum on the surface to the saddle, in eV", "methods_and_checks": ["Plane-wave PAW DFT on slabs in the DFT code, with no zero-point terms. A learned potential proposed the structures, r²SCAN+rVV10 converged them, and any other method is a single point on those. This sort of step missed our check against measurements. Against 6 measured barriers to the desorption of H₂ from Si, Ge and diamond, and of HCl and HBr from Ge, with zero-point terms added and the lowest of our mechanisms for each, r²SCAN+rVV10 was off by 0.33 eV on average (15% of their mean size), and too high in 4. On the same structures the error was 0.34 eV (15%) in HSE06-D3(BJ), 0.43 eV (19%) in rev-vdW-DF2, 0.49 eV (21%) in RPBE. Of 8 differences over 0.3 eV between those cases, r²SCAN+rVV10 had the right sign in 8, and was off by 0.63 eV (39%) on average. Most of the references rest on desorption peaks with an assumed prefactor, and are uncertain by about 15%. The largest misses, on diamond, are each for one mechanism. RPBE has no dispersion term, so can put a state that dispersion binds, as it does a large adsorbed molecule, far too high. The methods' agreement is therefore also counted without it."], "members": [{"member": "Ge, at two neighbouring top atoms (Ge–H and Ge–H)", "r²SCAN+rVV10": 1.77, "HSE06-D3(BJ)": 1.86, "rev-vdW-DF2": 1.44, "RPBE": 1.52}, {"member": "Si, at two neighbouring top atoms (Si–H and Si–H)", "r²SCAN+rVV10": 2.43, "HSE06-D3(BJ)": 2.41, "rev-vdW-DF2": 2.2, "RPBE": 2.26}], "agreement": {"margin": 0.03, "all methods but RPBE": {"on_each_member's_sign": {"agree": 2, "disagree": 0}, "on_each_pair's_order": {"agree": 1, "disagree": 0}}, "all methods": {"on_each_member's_sign": {"agree": 2, "disagree": 0}, "on_each_pair's_order": {"agree": 1, "disagree": 0}}, "HSE06-D3(BJ) against r²SCAN+rVV10": {"on_each_member's_sign": {"agree": 2, "disagree": 0}, "on_each_pair's_order": {"agree": 1, "disagree": 0}, "mean_difference": 0.035, "mean_absolute_difference_as_percent_of_the_mean_size": 2.6, "mean_absolute_difference_in_changes_between_members_as_percent_of_their_mean_size": 16.7}, "rev-vdW-DF2 against r²SCAN+rVV10": {"on_each_member's_sign": {"agree": 2, "disagree": 0}, "on_each_pair's_order": {"agree": 1, "disagree": 0}, "mean_difference": -0.28, "mean_absolute_difference_as_percent_of_the_mean_size": 13.3, "mean_absolute_difference_in_changes_between_members_as_percent_of_their_mean_size": 15.2}, "RPBE against r²SCAN+rVV10": {"on_each_member's_sign": {"agree": 2, "disagree": 0}, "on_each_pair's_order": {"agree": 1, "disagree": 0}, "mean_difference": -0.21, "mean_absolute_difference_as_percent_of_the_mean_size": 10.0, "mean_absolute_difference_in_changes_between_members_as_percent_of_their_mean_size": 12.1}}}, {"quantity": "the largest rise on the whole way from the reactants to the products, any desorption included, in eV", "methods_and_checks": ["Plane-wave PAW DFT on slabs in the DFT code, with no zero-point terms. A learned potential proposed the structures, r²SCAN+rVV10 converged them, and any other method is a single point on those. This sort of step missed our check against measurements. Against 6 measured barriers to the desorption of H₂ from Si, Ge and diamond, and of HCl and HBr from Ge, with zero-point terms added and the lowest of our mechanisms for each, r²SCAN+rVV10 was off by 0.33 eV on average (15% of their mean size), and too high in 4. On the same structures the error was 0.34 eV (15%) in HSE06-D3(BJ), 0.43 eV (19%) in rev-vdW-DF2, 0.49 eV (21%) in RPBE. Of 8 differences over 0.3 eV between those cases, r²SCAN+rVV10 had the right sign in 8, and was off by 0.63 eV (39%) on average. Most of the references rest on desorption peaks with an assumed prefactor, and are uncertain by about 15%. The largest misses, on diamond, are each for one mechanism. RPBE has no dispersion term, so can put a state that dispersion binds, as it does a large adsorbed molecule, far too high. The methods' agreement is therefore also counted without it."], "members": [{"member": "Ge, at two neighbouring top atoms (Ge–H and Ge–H)", "r²SCAN+rVV10": 1.77, "HSE06-D3(BJ)": 1.86, "rev-vdW-DF2": 1.44, "RPBE": 1.52}, {"member": "Si, at two neighbouring top atoms (Si–H and Si–H)", "r²SCAN+rVV10": 2.43, "HSE06-D3(BJ)": 2.41, "rev-vdW-DF2": 2.28, "RPBE": 2.26}], "agreement": {"margin": 0.03, "all methods but RPBE": {"on_each_member's_sign": {"agree": 2, "disagree": 0}, "on_each_pair's_order": {"agree": 1, "disagree": 0}}, "all methods": {"on_each_member's_sign": {"agree": 2, "disagree": 0}, "on_each_pair's_order": {"agree": 1, "disagree": 0}}, "HSE06-D3(BJ) against r²SCAN+rVV10": {"on_each_member's_sign": {"agree": 2, "disagree": 0}, "on_each_pair's_order": {"agree": 1, "disagree": 0}, "mean_difference": 0.035, "mean_absolute_difference_as_percent_of_the_mean_size": 2.6, "mean_absolute_difference_in_changes_between_members_as_percent_of_their_mean_size": 16.7}, "rev-vdW-DF2 against r²SCAN+rVV10": {"on_each_member's_sign": {"agree": 2, "disagree": 0}, "on_each_pair's_order": {"agree": 1, "disagree": 0}, "mean_difference": -0.24, "mean_absolute_difference_as_percent_of_the_mean_size": 11.4, "mean_absolute_difference_in_changes_between_members_as_percent_of_their_mean_size": 27.3}, "RPBE against r²SCAN+rVV10": {"on_each_member's_sign": {"agree": 2, "disagree": 0}, "on_each_pair's_order": {"agree": 1, "disagree": 0}, "mean_difference": -0.21, "mean_absolute_difference_as_percent_of_the_mean_size": 10.0, "mean_absolute_difference_in_changes_between_members_as_percent_of_their_mean_size": 12.1}}}, {"quantity": "the reaction energy, in eV", "methods_and_checks": ["Plane-wave PAW DFT on slabs in the DFT code, with no zero-point terms. A learned potential proposed the structures, r²SCAN+rVV10 converged them, and any other method is a single point on those. This sort of step missed our check against measurements. Against 6 measured barriers to the desorption of H₂ from Si, Ge and diamond, and of HCl and HBr from Ge, with zero-point terms added and the lowest of our mechanisms for each, r²SCAN+rVV10 was off by 0.33 eV on average (15% of their mean size), and too high in 4. On the same structures the error was 0.34 eV (15%) in HSE06-D3(BJ), 0.43 eV (19%) in rev-vdW-DF2, 0.49 eV (21%) in RPBE. Of 8 differences over 0.3 eV between those cases, r²SCAN+rVV10 had the right sign in 8, and was off by 0.63 eV (39%) on average. Most of the references rest on desorption peaks with an assumed prefactor, and are uncertain by about 15%. The largest misses, on diamond, are each for one mechanism. RPBE has no dispersion term, so can put a state that dispersion binds, as it does a large adsorbed molecule, far too high. The methods' agreement is therefore also counted without it."], "members": [{"member": "Ge, at two neighbouring top atoms (Ge–H and Ge–H)", "r²SCAN+rVV10": 1.65, "HSE06-D3(BJ)": 1.7, "rev-vdW-DF2": 1.17, "RPBE": 1.07}, {"member": "Si, at two neighbouring top atoms (Si–H and Si–H)", "r²SCAN+rVV10": 2.32, "HSE06-D3(BJ)": 2.33, "rev-vdW-DF2": 2.28, "RPBE": 2.11}], "agreement": {"margin": 0.03, "all methods but RPBE": {"on_each_member's_sign": {"agree": 2, "disagree": 0}, "on_each_pair's_order": {"agree": 1, "disagree": 0}}, "all methods": {"on_each_member's_sign": {"agree": 2, "disagree": 0}, "on_each_pair's_order": {"agree": 1, "disagree": 0}}, "HSE06-D3(BJ) against r²SCAN+rVV10": {"on_each_member's_sign": {"agree": 2, "disagree": 0}, "on_each_pair's_order": {"agree": 1, "disagree": 0}, "mean_difference": 0.03, "mean_absolute_difference_as_percent_of_the_mean_size": 1.5, "mean_absolute_difference_in_changes_between_members_as_percent_of_their_mean_size": 6.0}, "rev-vdW-DF2 against r²SCAN+rVV10": {"on_each_member's_sign": {"agree": 2, "disagree": 0}, "on_each_pair's_order": {"agree": 1, "disagree": 0}, "mean_difference": -0.26, "mean_absolute_difference_as_percent_of_the_mean_size": 13.1, "mean_absolute_difference_in_changes_between_members_as_percent_of_their_mean_size": 65.7}, "RPBE against r²SCAN+rVV10": {"on_each_member's_sign": {"agree": 2, "disagree": 0}, "on_each_pair's_order": {"agree": 1, "disagree": 0}, "mean_difference": -0.395, "mean_absolute_difference_as_percent_of_the_mean_size": 19.9, "mean_absolute_difference_in_changes_between_members_as_percent_of_their_mean_size": 55.2}}}]}